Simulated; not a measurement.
{"material": "amorphous Hf₀.₆Zr₀.₄O₂ on SiGe₃", "family": "amorphous insulators on silicon, germanium and other cubic channels", "design": {"channel": "SiGe3", "host": "Hf", "guest": "Zr", "share": 0.4, "nitrogen": 0}, "what": "one periodic stack of amorphous Hf₀.₆Zr₀.₄O₂ and SiGe₃(001), with two interfaces", "formula": "Hf24Zr16Ge64O96Si24", "method": "A stack is periodic, with two abrupt interfaces on SiGe₃(001), and has no native oxide, interlayer, hydrogen or fixed charge. The insulator has just enough extra anions to take the electrons of the faces' cut bonds. The channel is an unstrained, ordered cell of eight atoms, and not a random alloy. The insulator was melted and quenched between the faces by the learned potential PET-MAD, with every mass set to 25 u, under restraints that keep the channel whole, its back bonds free of anions, the anions apart and the film unpolarised. Then r²SCAN relaxed it for up to about eight steps at one k-point, with the channel's inner planes held, and lined up the two sides by the potentials at their atoms. The insulator's edges are medians over 6 cells of the glass alone, which PET-MAD quenched and r²SCAN relaxed. They are from PBE0 with 1/ε∞ of exact exchange, in one snapshot of PET-MAD's zero-point and 300 K vibrations. The channel's edges are HSE06's at r²SCAN's lattice, with the valence edge raised as spin–orbit coupling raises r²SCAN's. The code is our DFT code, but for the channel's lattice and spin–orbit shift and the glass's ε∞, which are VASP's.", "check_against_measurements": {"summary": "This method failed its check, against internal photoemission from one group on 12 channels and photoemission from seven groups on silicon. Between channels, a change in the insulator's conduction edge over the channel's valence edge was 0.68 eV off (root mean square), where 0.5 was allowed and predicting no change gives 0.70. A change of insulator was 0.69 eV off for electrons, against 0.64, and 0.87 for holes, against 0.92. Without silica, both were about twice as far off as predicting no change. Against internal photoemission, the conduction edges of insulators other than silica lay 0.5 eV too low on silicon, on average, and 0.5 eV too high on germanium. Barriers for holes were 0.7 eV too high on average, and Al₂O₃'s and HfO₂'s on silicon 0.9 to 2.3 eV too high. Nine of the alloy channels weren't compared, SiGe among them. The channel's gap, which the barrier for electrons subtracts, is unchecked, as are the density, the permittivity and the bonds.", "properties": {}}, "caveats": ["The potential feels no long-range field, and it sets where the ions near the interface end up, and so the interface's dipole. Melting eight pairs again in r²SCAN moved their mean barriers by up to 0.7 eV, and the standard errors leave that out.", "A stack has a gap if r²SCAN gives it over 0.3 eV at its one k-point. The others are averaged in, and the mean is unsound if they are the majority.", "By our own rule, a cell is partly crystallised if its cations' strongest Bragg peak is over half a perfect crystal's. Glassy ones have 0.15 to 0.4 of it, and some lie between.", "The hybrid's gaps of these glasses can miss those of real films by about 2 eV either way. Silica's is 9.9 eV against a measured 8.9 (Afanas'ev and Stesmans, 2000)."], "this_stack": {"electron_barrier_ev": 1.968, "hole_barrier_ev": 3.012, "r2scan_gap_at_one_k_point_ev": 1.286}, "mean_of_all_stacks": {"electron_barrier_ev": 2.026, "hole_barrier_ev": 2.954, "percent_with_a_gap": 100.0}, "partly_crystallised": false, "strongest_bragg_peak_of_the_cations": 0.29, "mean_atom_of_the_channel_faces": {"bonds_to_insulator_anions": 2.0, "bonds_to_insulator_cations": 0.0, "bonds_along_the_face": 0.0, "share_with_under_four_bonds": 0.0}, "largest_force_left_ev_angstrom": 0.147, "quench_ps": 13.8, "structure_from_learned_potential": {"lattice_angstrom": [[11.229, 0.0, 0.0], [0.0, 11.229, 0.0], [0.0, 0.0, 30.904]], "sites_fractional": [["Ge", 0.9944, 0.9785, 0.452], ["Ge", 0.2744, 0.2627, 0.4497], ["Ge", 0.9934, 0.4838, 0.4484], ["Ge", 0.264, 0.7675, 0.4588], ["Ge", 0.4927, 0.9732, 0.4563], ["Ge", 0.7737, 0.2689, 0.4504], ["Ge", 0.4872, 0.4683, 0.4544], ["Ge", 0.7638, 0.7828, 0.453], ["Ge", 0.3849, 0.1181, 0.4091], ["Ge", 0.3739, 0.6206, 0.4133], ["Ge", 0.8821, 0.1236, 0.4078], ["Ge", 0.8708, 0.6292, 0.4101], ["Si", 0.1332, 0.3731, 0.4055], ["Si", 0.1349, 0.8729, 0.408], ["Si", 0.6306, 0.3755, 0.4064], ["Si", 0.6303, 0.8835, 0.4052], ["Si", 0.2523, 0.0009, 0.3644], ["Si", 0.252, 0.503, 0.3642], ["Si", 0.7521, 0.0049, 0.3628], ["Si", 0.7497, 0.503, 0.3639], ["Ge", 0.0052, 0.2505, 0.3628], ["Ge", 0.0028, 0.7511, 0.3646], ["Ge", 0.5049, 0.2487, 0.3636], ["Ge", 0.5012, 0.7486, 0.3657], ["Ge", 0.1264, 0.1236, 0.3179], ["Ge", 0.3736, 0.3764, 0.3179], ["Ge", 0.1264, 0.6236, 0.3179], ["Ge", 0.3736, 0.8764, 0.3179], ["Ge", 0.6264, 0.1236, 0.3179], ["Ge", 0.8736, 0.3764, 0.3179], ["Ge", 0.6264, 0.6236, 0.3179], ["Ge", 0.8736, 0.8764, 0.3179], ["Ge", 0.0014, 0.9986, 0.2715], ["Ge", 0.2486, 0.2514, 0.2715], ["Ge", 0.0014, 0.4986, 0.2715], ["Ge", 0.2486, 0.7514, 0.2715], ["Ge", 0.5014, 0.9986, 0.2715], ["Ge", 0.7486, 0.2514, 0.2715], ["Ge", 0.5014, 0.4986, 0.2715], ["Ge", 0.7486, 0.7514, 0.2715], ["Ge", 0.3736, 0.1236, 0.2261], ["Ge", 0.3736, 0.6236, 0.2261], ["Ge", 0.8736, 0.1236, 0.2261], ["Ge", 0.8736, 0.6236, 0.2261], ["Si", 0.1264, 0.3764, 0.2261], ["Si", 0.1264, 0.8764, 0.2261], ["Si", 0.6264, 0.3764, 0.2261], ["Si", 0.6264, 0.8764, 0.2261], ["Si", 0.2486, 0.9986, 0.1817], ["Si", 0.2486, 0.4986, 0.1817], ["Si", 0.7486, 0.9986, 0.1817], ["Si", 0.7486, 0.4986, 0.1817], ["Ge", 0.0014, 0.2514, 0.1817], ["Ge", 0.0014, 0.7514, 0.1817], ["Ge", 0.5014, 0.2514, 0.1817], ["Ge", 0.5014, 0.7514, 0.1817], ["Ge", 0.1264, 0.1236, 0.1363], ["Ge", 0.3736, 0.3764, 0.1363], ["Ge", 0.1264, 0.6236, 0.1363], ["Ge", 0.3736, 0.8764, 0.1363], ["Ge", 0.6264, 0.1236, 0.1363], ["Ge", 0.8736, 0.3764, 0.1363], ["Ge", 0.6264, 0.6236, 0.1363], ["Ge", 0.8736, 0.8764, 0.1363], ["Ge", 0.0059, 0.996, 0.0894], ["Ge", 0.2502, 0.2497, 0.09], ["Ge", 0.9998, 0.5012, 0.0875], ["Ge", 0.2482, 0.7535, 0.0869], ["Ge", 0.5018, 0.9976, 0.0864], ["Ge", 0.75, 0.2508, 0.0886], ["Ge", 0.5035, 0.4961, 0.0915], ["Ge", 0.7506, 0.7507, 0.0891], ["Ge", 0.3701, 0.1255, 0.0416], ["Ge", 0.3785, 0.6182, 0.0468], ["Ge", 0.8789, 0.1218, 0.0455], ["Ge", 0.8692, 0.6232, 0.0409], ["Si", 0.1336, 0.3792, 0.0452], ["Si", 0.1259, 0.8802, 0.039], ["Si", 0.6258, 0.3778, 0.0448], ["Si", 0.6356, 0.8761, 0.0419], ["Si", 0.2289, 0.0265, 0.9951], ["Si", 0.2735, 0.4822, 0.0019], ["Si", 0.7751, 0.9892, 0.9994], ["Si", 0.729, 0.5081, 0.998], ["Ge", 0.022, 0.2387, 0.0007], ["Ge", 0.9734, 0.7736, 0.9941], ["Ge", 0.479, 0.2779, 0.999], ["Ge", 0.5293, 0.7172, 0.0033], ["O", 0.0502, 0.0324, 0.8733], ["O", 0.9825, 0.2618, 0.8652], ["O", 0.3275, 0.5521, 0.7742], ["O", 0.2937, 0.9736, 0.9533], ["O", 0.9342, 0.3589, 0.6028], ["O", 0.1896, 0.8052, 0.6101], ["O", 0.7529, 0.2556, 0.8801], ["Hf", 0.8325, 0.6548, 0.6005], ["O", 0.224, 0.5122, 0.8671], ["O", 0.2864, 0.5969, 0.5914], ["O", 0.5179, 0.0853, 0.667], ["Zr", 0.8736, 0.1207, 0.8446], ["Hf", 0.6396, 0.4958, 0.5587], ["O", 0.9938, 0.1491, 0.7449], ["O", 0.1159, 0.1384, 0.6702], ["O", 0.0332, 0.5453, 0.5883], ["Hf", 0.9048, 0.7864, 0.6903], ["O", 0.7032, 0.322, 0.5656], ["O", 0.876, 0.8972, 0.9817], ["Zr", 0.192, 0.7961, 0.7468], ["O", 0.2089, 0.3236, 0.5666], ["Hf", 0.4888, 0.2485, 0.6977], ["Hf", 0.3133, 0.412, 0.6043], ["O", 0.4977, 0.7885, 0.8639], ["O", 0.5866, 0.9271, 0.7198], ["O", 0.6656, 0.6843, 0.5785], ["Zr", 0.1689, 0.2, 0.738], ["O", 0.7319, 0.4977, 0.6238], ["Hf", 0.6071, 0.267, 0.8058], ["Zr", 0.9205, 0.808, 0.7936], ["O", 0.7977, 0.8313, 0.7399], ["O", 0.3898, 0.8074, 0.7353], ["O", 0.5608, 0.7026, 0.7808], ["O", 0.3762, 0.3666, 0.4726], ["O", 0.578, 0.1809, 0.7498], ["O", 0.8879, 0.8708, 0.4755], ["Hf", 0.1439, 0.68, 0.5666], ["Zr", 0.1562, 0.8821, 0.8502], ["Hf", 0.933, 0.9281, 0.5494], ["Zr", 0.9527, 0.4162, 0.54], ["Hf", 0.3921, 0.869, 0.9138], ["O", 0.0574, 0.5154, 0.4995], ["O", 0.7804, 0.7296, 0.8314], ["O", 0.0082, 0.7316, 0.7426], ["O", 0.6699, 0.7568, 0.4964], ["Hf", 0.1586, 0.9776, 0.6408], ["O", 0.5444, 0.8204, 0.6517], ["Hf", 0.1447, 0.6148, 0.9094], ["Zr", 0.2806, 0.5099, 0.7147], ["O", 0.4189, 0.3056, 0.8071], ["Hf", 0.3555, 0.1364, 0.8315], ["O", 0.7658, 0.0236, 0.8808], ["O", 0.9916, 0.2843, 0.9459], ["O", 0.442, 0.4209, 0.7021], ["O", 0.6345, 0.3278, 0.6698], ["O", 0.4943, 0.1842, 0.5592], ["Hf", 0.7707, 0.3053, 0.6275], ["Zr", 0.6455, 0.5806, 0.8248], ["Hf", 0.3987, 0.986, 0.7136], ["O", 0.2646, 0.2151, 0.8816], ["O", 0.9982, 0.9285, 0.674], ["O", 0.3387, 0.1586, 0.7156], ["O", 0.7195, 0.0789, 0.9651], ["O", 0.5376, 0.1597, 0.853], ["O", 0.5596, 0.9885, 0.5076], ["Zr", 0.1322, 0.1629, 0.5465], ["O", 0.7914, 0.437, 0.9587], ["Hf", 0.4185, 0.1024, 0.6079], ["O", 0.2065, 0.5529, 0.9637], ["O", 0.4544, 0.7608, 0.9568], ["O", 0.6596, 0.4324, 0.793], ["Zr", 0.1088, 0.1797, 0.9031], ["O", 0.3461, 0.9404, 0.646], ["Hf", 0.0137, 0.4562, 0.6482], ["O", 0.174, 0.3749, 0.734], ["O", 0.7451, 0.1307, 0.6167], ["Zr", 0.7145, 0.0094, 0.7619], ["Zr", 0.5562, 0.7389, 0.7134], ["Hf", 0.573, 0.5015, 0.6619], ["O", 0.9079, 0.308, 0.6763], ["O", 0.6187, 0.928, 0.8097], ["O", 0.0107, 0.7496, 0.8529], ["O", 0.9825, 0.2431, 0.5323], ["O", 0.8628, 0.975, 0.802], ["O", 0.4049, 0.0067, 0.7804], ["Zr", 0.6586, 0.1306, 0.5506], ["Zr", 0.3537, 0.4672, 0.8281], ["O", 0.5312, 0.2407, 0.9478], ["O", 0.0281, 0.022, 0.5909], ["O", 0.2324, 0.7721, 0.8978], ["O", 0.3838, 0.8646, 0.4709], ["O", 0.1328, 0.1281, 0.9744], ["O", 0.3191, 0.9708, 0.8602], ["Hf", 0.8733, 0.6708, 0.8885], ["O", 0.7624, 0.9577, 0.5512], ["O", 0.6303, 0.6052, 0.9825], ["O", 0.5607, 0.5023, 0.5026], ["O", 0.5465, 0.9735, 0.9113], ["O", 0.7119, 0.1851, 0.4916], ["O", 0.2485, 0.0769, 0.5909], ["O", 0.0429, 0.0099, 0.5057], ["O", 0.0823, 0.8968, 0.7915], ["O", 0.4355, 0.6315, 0.6711], ["O", 0.7762, 0.0461, 0.6978], ["Hf", 0.8703, 0.3837, 0.9038], ["O", 0.9883, 0.5222, 0.8988], ["O", 0.8177, 0.5385, 0.5468], ["O", 0.0003, 0.7201, 0.9406], ["O", 0.2025, 0.6634, 0.7028], ["O", 0.7749, 0.5212, 0.8712], ["O", 0.3913, 0.2658, 0.6356], ["O", 0.6654, 0.6093, 0.6992], ["O", 0.2719, 0.786, 0.8077], ["Hf", 0.6607, 0.965, 0.6521], ["O", 0.195, 0.7349, 0.5085], ["Zr", 0.9409, 0.1261, 0.6877], ["Hf", 0.3764, 0.7599, 0.6244], ["Hf", 0.4478, 0.8397, 0.8031], ["O", 0.4988, 0.5323, 0.8533], ["O", 0.4973, 0.4736, 0.6005], ["O", 0.2151, 0.945, 0.7115], ["Hf", 0.631, 0.1386, 0.9118], ["O", 0.747, 0.7664, 0.9145], ["O", 0.7605, 0.1693, 0.7968], ["O", 0.191, 0.4417, 0.6518], ["O", 0.3653, 0.3834, 0.9832], ["O", 0.2154, 0.1743, 0.4905], ["O", 0.5714, 0.9876, 0.5933], ["O", 0.7894, 0.818, 0.6393], ["O", 0.9599, 0.7601, 0.5675], ["Hf", 0.6012, 0.8407, 0.5486], ["O", 0.9296, 0.6196, 0.659], ["Zr", 0.6633, 0.8728, 0.8736], ["O", 0.8757, 0.3841, 0.4716], ["O", 0.4418, 0.7871, 0.5679], ["O", 0.2101, 0.157, 0.797]]}, "structure_after_r2scan": {"lattice_angstrom": [[11.229, 0.0, 0.0], [0.0, 11.229, 0.0], [0.0, 0.0, 30.904]], "sites_fractional": [["Ge", 0.9893, 0.9771, 0.4512], ["Ge", 0.2691, 0.2639, 0.4497], ["Ge", 0.9901, 0.4857, 0.4497], ["Ge", 0.2613, 0.7691, 0.4579], ["Ge", 0.4879, 0.9721, 0.455], ["Ge", 0.7699, 0.2678, 0.4514], ["Ge", 0.4807, 0.4672, 0.4535], ["Ge", 0.7585, 0.7805, 0.452], ["Ge", 0.3807, 0.1201, 0.4094], ["Ge", 0.3711, 0.621, 0.4134], ["Ge", 0.879, 0.1248, 0.4086], ["Ge", 0.8688, 0.628, 0.4108], ["Si", 0.1294, 0.3755, 0.4066], ["Si", 0.1319, 0.8738, 0.4079], ["Si", 0.6276, 0.3747, 0.4075], ["Si", 0.6279, 0.8836, 0.4048], ["Si", 0.2512, 0.0008, 0.3638], ["Si", 0.2503, 0.5023, 0.364], ["Si", 0.7511, 0.0047, 0.3624], ["Si", 0.7482, 0.5011, 0.364], ["Ge", 0.0042, 0.2505, 0.3629], ["Ge", 0.001, 0.7502, 0.3644], ["Ge", 0.504, 0.248, 0.3633], ["Ge", 0.4997, 0.7477, 0.3651], ["Ge", 0.1264, 0.1236, 0.3179], ["Ge", 0.3736, 0.3764, 0.3179], ["Ge", 0.1264, 0.6236, 0.3179], ["Ge", 0.3736, 0.8764, 0.3179], ["Ge", 0.6264, 0.1236, 0.3179], ["Ge", 0.8736, 0.3764, 0.3179], ["Ge", 0.6264, 0.6236, 0.3179], ["Ge", 0.8736, 0.8764, 0.3179], ["Ge", 0.0014, 0.9986, 0.2715], ["Ge", 0.2486, 0.2514, 0.2715], ["Ge", 0.0014, 0.4986, 0.2715], ["Ge", 0.2486, 0.7514, 0.2715], ["Ge", 0.5014, 0.9986, 0.2715], ["Ge", 0.7486, 0.2514, 0.2715], ["Ge", 0.5014, 0.4986, 0.2715], ["Ge", 0.7486, 0.7514, 0.2715], ["Ge", 0.3736, 0.1236, 0.2261], ["Ge", 0.3736, 0.6236, 0.2261], ["Ge", 0.8736, 0.1236, 0.2261], ["Ge", 0.8736, 0.6236, 0.2261], ["Si", 0.1264, 0.3764, 0.2261], ["Si", 0.1264, 0.8764, 0.2261], ["Si", 0.6264, 0.3764, 0.2261], ["Si", 0.6264, 0.8764, 0.2261], ["Si", 0.2486, 0.9986, 0.1817], ["Si", 0.2486, 0.4986, 0.1817], ["Si", 0.7486, 0.9986, 0.1817], ["Si", 0.7486, 0.4986, 0.1817], ["Ge", 0.0014, 0.2514, 0.1817], ["Ge", 0.0014, 0.7514, 0.1817], ["Ge", 0.5014, 0.2514, 0.1817], ["Ge", 0.5014, 0.7514, 0.1817], ["Ge", 0.1264, 0.1236, 0.1363], ["Ge", 0.3736, 0.3764, 0.1363], ["Ge", 0.1264, 0.6236, 0.1363], ["Ge", 0.3736, 0.8764, 0.1363], ["Ge", 0.6264, 0.1236, 0.1363], ["Ge", 0.8736, 0.3764, 0.1363], ["Ge", 0.6264, 0.6236, 0.1363], ["Ge", 0.8736, 0.8764, 0.1363], ["Ge", 0.0021, 0.9987, 0.0896], ["Ge", 0.2486, 0.2501, 0.0906], ["Ge", 0.9977, 0.5023, 0.0884], ["Ge", 0.2455, 0.7553, 0.088], ["Ge", 0.4993, 0.9985, 0.0873], ["Ge", 0.7479, 0.252, 0.0896], ["Ge", 0.5005, 0.4981, 0.092], ["Ge", 0.7489, 0.7511, 0.0896], ["Ge", 0.3669, 0.1254, 0.042], ["Ge", 0.373, 0.6204, 0.0473], ["Ge", 0.8725, 0.1229, 0.0452], ["Ge", 0.8658, 0.6224, 0.0412], ["Si", 0.1287, 0.3781, 0.046], ["Si", 0.1206, 0.8799, 0.0398], ["Si", 0.6218, 0.3769, 0.0457], ["Si", 0.6304, 0.8759, 0.0427], ["Si", 0.2228, 0.0261, 0.9971], ["Si", 0.2672, 0.483, 0.0035], ["Si", 0.7672, 0.9886, 0.0001], ["Si", 0.722, 0.5091, 0.9999], ["Ge", 0.0171, 0.238, 0.002], ["Ge", 0.9656, 0.7754, 0.9956], ["Ge", 0.4737, 0.2797, 0.0006], ["Ge", 0.523, 0.7195, 0.0041], ["O", 0.035, 0.028, 0.8749], ["O", 0.9676, 0.2572, 0.8663], ["O", 0.3077, 0.5405, 0.7759], ["O", 0.2855, 0.9721, 0.9552], ["O", 0.915, 0.3576, 0.6025], ["O", 0.1739, 0.7971, 0.6075], ["O", 0.742, 0.2483, 0.8839], ["Hf", 0.815, 0.6515, 0.6005], ["O", 0.211, 0.5092, 0.8699], ["O", 0.2714, 0.5912, 0.5897], ["O", 0.4996, 0.0774, 0.6662], ["Zr", 0.8561, 0.116, 0.8459], ["Hf", 0.6246, 0.4922, 0.5584], ["O", 0.9743, 0.1394, 0.7427], ["O", 0.0995, 0.1274, 0.6691], ["O", 0.0252, 0.5374, 0.5889], ["Hf", 0.888, 0.7782, 0.691], ["O", 0.6846, 0.3183, 0.5663], ["O", 0.8706, 0.8995, 0.9826], ["Zr", 0.1753, 0.7893, 0.7477], ["O", 0.1899, 0.3207, 0.5667], ["Hf", 0.4693, 0.2415, 0.6959], ["Hf", 0.2964, 0.4065, 0.6037], ["O", 0.4808, 0.7838, 0.8643], ["O", 0.5701, 0.9196, 0.72], ["O", 0.6501, 0.6809, 0.5777], ["Zr", 0.1498, 0.189, 0.7369], ["O", 0.7131, 0.4952, 0.624], ["Hf", 0.5864, 0.2597, 0.8037], ["Zr", 0.9034, 0.8024, 0.7942], ["O", 0.7829, 0.8267, 0.741], ["O", 0.3728, 0.8002, 0.7361], ["O", 0.5446, 0.6933, 0.7808], ["O", 0.3705, 0.3669, 0.4735], ["O", 0.5609, 0.174, 0.7479], ["O", 0.8807, 0.8707, 0.4756], ["Hf", 0.1298, 0.6717, 0.563], ["Zr", 0.1398, 0.8774, 0.851], ["Hf", 0.9194, 0.9194, 0.5469], ["Zr", 0.9436, 0.4137, 0.5405], ["Hf", 0.3772, 0.8649, 0.9145], ["O", 0.0491, 0.5214, 0.5019], ["O", 0.7636, 0.7228, 0.8325], ["O", 0.9907, 0.7255, 0.7434], ["O", 0.6636, 0.7557, 0.4955], ["Hf", 0.1399, 0.9677, 0.6383], ["O", 0.5241, 0.8159, 0.6518], ["Hf", 0.1311, 0.612, 0.9116], ["Zr", 0.2621, 0.4997, 0.7157], ["O", 0.3998, 0.297, 0.8054], ["Hf", 0.3374, 0.129, 0.8306], ["O", 0.7488, 0.0173, 0.8815], ["O", 0.9806, 0.2801, 0.9474], ["O", 0.4232, 0.414, 0.7017], ["O", 0.6161, 0.3223, 0.6693], ["O", 0.4809, 0.1782, 0.5592], ["Hf", 0.7536, 0.3025, 0.6274], ["Zr", 0.6308, 0.5716, 0.8244], ["Hf", 0.3812, 0.9783, 0.7131], ["O", 0.2477, 0.2168, 0.8796], ["O", 0.9822, 0.917, 0.6726], ["O", 0.3217, 0.1502, 0.7155], ["O", 0.7072, 0.0759, 0.9658], ["O", 0.5208, 0.1577, 0.8533], ["O", 0.5535, 0.9896, 0.5068], ["Zr", 0.1192, 0.1564, 0.5447], ["O", 0.7836, 0.4378, 0.9605], ["Hf", 0.4026, 0.0943, 0.6066], ["O", 0.197, 0.5535, 0.9659], ["O", 0.4432, 0.7594, 0.958], ["O", 0.6468, 0.4232, 0.7932], ["Zr", 0.0949, 0.1765, 0.9032], ["O", 0.3269, 0.9335, 0.6455], ["Hf", 0.999, 0.4516, 0.6477], ["O", 0.155, 0.3642, 0.734], ["O", 0.7307, 0.1276, 0.617], ["Zr", 0.6992, 0.0023, 0.7618], ["Zr", 0.5364, 0.7314, 0.7126], ["Hf", 0.5547, 0.4954, 0.6616], ["O", 0.8924, 0.3009, 0.6755], ["O", 0.6026, 0.9211, 0.8096], ["O", 0.9937, 0.7461, 0.8543], ["O", 0.9705, 0.2401, 0.5329], ["O", 0.8465, 0.9693, 0.8035], ["O", 0.3888, 0.9989, 0.7808], ["Zr", 0.6461, 0.1266, 0.5505], ["Zr", 0.3354, 0.4562, 0.8298], ["O", 0.5195, 0.2374, 0.9489], ["O", 0.0111, 0.0129, 0.5896], ["O", 0.2164, 0.7698, 0.8998], ["O", 0.3822, 0.8632, 0.472], ["O", 0.1256, 0.1276, 0.9765], ["O", 0.2996, 0.9698, 0.8625], ["Hf", 0.8579, 0.6661, 0.8896], ["O", 0.7507, 0.9502, 0.553], ["O", 0.6223, 0.605, 0.9846], ["O", 0.5513, 0.5051, 0.502], ["O", 0.5311, 0.9687, 0.9114], ["O", 0.7103, 0.1849, 0.4935], ["O", 0.2321, 0.0705, 0.5898], ["O", 0.0351, 0.0083, 0.5053], ["O", 0.0655, 0.8899, 0.7922], ["O", 0.418, 0.6258, 0.6706], ["O", 0.7604, 0.037, 0.6978], ["Hf", 0.8576, 0.3799, 0.905], ["O", 0.9748, 0.5191, 0.9003], ["O", 0.8047, 0.5322, 0.5478], ["O", 0.986, 0.7155, 0.9426], ["O", 0.1843, 0.6534, 0.7049], ["O", 0.7604, 0.5152, 0.872], ["O", 0.3734, 0.2579, 0.6346], ["O", 0.6459, 0.6013, 0.6999], ["O", 0.2566, 0.7823, 0.809], ["Hf", 0.6437, 0.9576, 0.6519], ["O", 0.1878, 0.7365, 0.507], ["Zr", 0.9232, 0.1182, 0.6851], ["Hf", 0.3594, 0.7533, 0.6225], ["Hf", 0.4339, 0.8309, 0.8028], ["O", 0.4835, 0.5224, 0.8525], ["O", 0.4808, 0.4692, 0.6], ["O", 0.1981, 0.9369, 0.7122], ["Hf", 0.6158, 0.1338, 0.9122], ["O", 0.7337, 0.765, 0.9155], ["O", 0.7394, 0.1613, 0.7988], ["O", 0.1773, 0.4359, 0.6521], ["O", 0.365, 0.3902, 0.985], ["O", 0.2086, 0.1759, 0.4905], ["O", 0.5574, 0.9814, 0.5927], ["O", 0.769, 0.8098, 0.6412], ["O", 0.9454, 0.7529, 0.5671], ["Hf", 0.5881, 0.8375, 0.5467], ["O", 0.9129, 0.613, 0.6589], ["Zr", 0.6474, 0.8666, 0.8737], ["O", 0.8718, 0.3852, 0.4725], ["O", 0.4283, 0.785, 0.5672], ["O", 0.1915, 0.145, 0.796]]}, "definitions": "The barrier for holes is the channel's valence edge less the insulator's, and that for electrons is the insulator's conduction edge less the channel's. By our own rule, the glass's valence edge passes over one filled level for every 20 anions, which in oxides usually puts it 0.2 to 0.7 eV under the highest, and with nitrogen can put it further. Its conduction edge passes over up to as many empty levels that are spread over fewer than ten atoms.", "run_times": ["r²SCAN and HSE06 on the channel's crystal in our DFT code (8 atoms): 227 s on 16 vCPUs (AMD EPYC).", "melt, quench and vibrations of the glass with PET-MAD, 6 runs (99 atoms): 1,323 to 3,395 s each on 4 vCPUs (AMD EPYC, Intel Xeon).", "r²SCAN relaxation of the glass in our DFT code, 6 runs (99 atoms): 97 to 280 s each on 16 vCPUs (AMD EPYC, Intel Xeon).", "levels of the glass in our DFT code, once with HSE06 and twice with dielectric-dependent PBE0, 6 runs (99 atoms): 339 to 911 s each on 16 vCPUs (AMD EPYC, Intel Xeon).", "melt and quench of the insulator on the channel with PET-MAD, 10 runs (224 atoms): 622 to 1,335 s each on 16 vCPUs (AMD EPYC, Intel Xeon).", "r²SCAN relaxation of the stack in our DFT code, 10 runs (224 atoms): 238 to 698 s each on 16 vCPUs (AMD EPYC, Intel Xeon)."]}